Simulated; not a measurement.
{"material": "amorphous SiO₂/largely crystalline HfO₂ with an oxide layer of 75% Pr and 25% Ba", "family": "dipole layers between amorphous silica and largely crystalline hafnia", "design": {"dopant": "Ba", "codopant": "Pr", "share": 75}, "added_cations_1e14_per_cm2": {"Ba": 1.81, "Pr": 5.44}, "method": "Learned potentials made this structure. NEP89 quenched the two films, and PET-MAD relaxed them, and then, with every mass set to 25 u, melted the middle of the stack at 5000 K, held it at 3200 K for 4.5 ps, cooled it to 1400 K in 9 ps and then to 100 K, and relaxed it. r²SCAN in our DFT code at 500 eV (PAW, Γ point, dipole correction) then relaxed it for up to 12 steps, towards 0.12 eV/Å. Atoms tagged 0 stayed where the potentials put them, and those tagged 2 moved as one body. The undoped stacks' and crystalline oxides' values were calculated beforehand in our DFT code, with the same PAW files. A threshold shift is the vacuum step of a blank, which is the same stack with a layer of HfO₂, less this stack's. The learned potential is poor for open 4f shells, so it melted La in place of Pr, and only the DFT relaxation tells the two apart. There Pr is trivalent, with its 4f electrons held in the core, so their levels are left out of the gap.", "check_against_measurements": "This method missed its check: for six elements, differences between mean shifts were 0.32 V off, where 0.25 was allowed and predicting no change gives 0.44. That supports a large change's direction, and not its size. The other quantities are unchecked. No measured shift was compared for Ba. No measured shift was compared for Pr.", "limits": "There is no silicon channel, gate metal or fixed charge, and the layer was put at the interface by hand. The potentials have no explicit long-range electrostatics. PET-MAD's energies favour large dipoles more than r²SCAN's do, so it probably exaggerates differences between layers. The slab's free faces can set its gap. The melt's height is fixed by an assumed volume for each oxide, which the added thickness mostly repeats.", "note": "This is one small glass. Its step scatters from glass to glass by 0.6 to 1.2 V, depending on the layer, so only the mean of many is a prediction. A state's shares are as our DFT code divides it among the atoms, and another division would give other shares.", "caution": "Some of these results are doubtful; see the notes after them.", "zero_of_the_shifts": "The blank only adds HfO₂ to HfO₂, which should shift nothing, yet its vacuum step lies 0.26 ± 0.05 V from that of the stack with no layer, for an unknown cause. So the zero of these shifts is unsure by about that much, and those from the blank were mostly more negative than the measured ones.", "threshold_shift_of_all_cells_V": {"mean": -0.905, "standard_error": 0.081, "cells": 128, "mean_from_the_stack_with_no_layer": -0.641}, "r2SCAN": {"vacuum_step_hafnia_less_silica_eV": -0.871, "slab_gap_eV": 4.229, "highest_filled_state_shares": {"O": 0.95, "Si": 0.01, "Hf": 0.02, "Ba": 0.01, "Pr": 0.02}, "lowest_empty_state_shares": {"O": 0.41, "Si": 0.01, "Hf": 0.51, "Ba": 0.0, "Pr": 0.07}, "threshold_shift_V": -0.511, "largest_force_left_eV_per_angstrom": 0.691, "dopants": {"Ba": {"effective_coordination_number": 5.5, "oxygen_bond_angstrom": 2.662, "share_of_its_oxygens_on_Si": 0.62, "share_of_its_oxygens_on_Hf": 0.69}, "Pr": {"effective_coordination_number": 5.89, "oxygen_bond_angstrom": 2.458, "share_of_its_oxygens_on_Si": 0.54, "share_of_its_oxygens_on_Hf": 0.58}}, "Si_O_Si_bridges": 41, "oxygens_on_one_Si": 15, "O_O_bonds": 0}, "structure_from_the_learned_potentials": {"cell_angstrom": [10.5, 10.5, 30.0], "elements": "O O O O O O O O Si O Si O O O Si O Si O O Si O Si O O Si Si Si O O O Si O O O Si O Si O O O Si O O O O O O O O Si Si Si Si O Si O O O O Si O O Si O Si O Si O O O Si Si Hf O O Hf Hf O O O O Hf O O O O O Hf O Hf O O O O Hf O O Hf O Hf O Hf O O O O O O Hf O O O O Hf Hf Hf O Hf O O Hf O O O Hf O Hf O O O Hf Hf O O Hf O Hf O O O Hf O Hf O Ba O Pr Pr O Ba O O O Pr O O O O O Pr Pr O Pr", "tags": "0010101011011011001010000001111001010101011010001010001011110011101010112121222212122121111211212112121222112222121121221121221221221121111212111111111111111111111", "positions_angstrom": [[5.346, 7.885, 5.8], [6.791, 5.822, 6.201], [9.644, 8.738, 14.206], [0.037, 2.566, 7.016], [4.548, 7.694, 12.785], [3.437, 4.273, 8.435], [5.189, 4.26, 11.443], [1.665, 0.792, 6.048], [3.996, 8.858, 11.767], [7.149, 2.963, 12.686], [1.586, 2.216, 6.81], [7.51, 4.685, 10.435], [10.299, 7.912, 11.773], [2.336, 8.826, 7.546], [7.858, 1.114, 9.776], [1.768, 3.629, 10.171], [7.77, 0.373, 6.648], [4.191, 5.452, 6.176], [6.738, 2.206, 10.229], [1.474, 7.513, 8.023], [3.288, 10.355, 12.076], [8.383, 5.905, 6.47], [7.542, 0.557, 8.244], [5.347, 9.317, 7.996], [9.937, 8.491, 6.26], [5.214, 8.133, 9.111], [2.143, 9.734, 6.185], [9.583, 1.082, 12.984], [7.776, 10.313, 10.748], [4.039, 8.405, 10.172], [10.202, 1.757, 11.672], [5.153, 6.782, 8.196], [8.458, 3.424, 8.335], [3.456, 2.35, 12.821], [2.932, 2.97, 9.25], [1.284, 1.212, 11.572], [5.375, 6.476, 6.598], [7.778, 8.295, 12.385], [8.534, 5.994, 8.095], [1.314, 5.705, 11.656], [9.028, 3.075, 6.837], [6.66, 2.368, 18.418], [10.019, 5.01, 9.841], [8.937, 9.77, 6.349], [10.384, 3.399, 11.902], [9.098, 7.178, 5.723], [3.725, 9.862, 5.744], [1.899, 6.135, 7.243], [9.385, 1.611, 10.245], [8.52, 4.809, 9.205], [6.936, 9.031, 11.236], [2.922, 4.879, 7.004], [5.168, 9.394, 6.368], [10.449, 7.977, 7.714], [9.171, 7.7, 13.008], [0.84, 8.941, 5.481], [6.578, 8.062, 9.995], [0.68, 4.259, 16.706], [9.064, 6.229, 13.525], [2.108, 4.517, 15.944], [6.382, 10.398, 5.935], [2.355, 1.893, 8.196], [1.199, 7.31, 11.214], [3.661, 1.952, 10.288], [7.99, 2.283, 17.368], [8.192, 1.866, 6.14], [2.944, 1.39, 11.641], [2.261, 3.598, 6.212], [1.488, 7.314, 9.624], [8.988, 4.465, 5.985], [0.591, 4.445, 10.876], [6.615, 3.531, 11.25], [3.901, 2.371, 24.094], [9.41, 2.405, 18.227], [2.612, 4.124, 24.464], [5.26, 7.663, 19.029], [1.236, 4.122, 22.994], [0.113, 9.373, 22.698], [7.893, 5.866, 22.504], [7.888, 9.368, 22.503], [9.221, 10.442, 19.6], [3.898, 9.371, 24.095], [3.998, 6.134, 18.612], [5.366, 5.872, 22.696], [5.052, 7.621, 24.515], [6.743, 4.2, 20.833], [2.639, 9.371, 22.512], [3.262, 2.226, 14.831], [1.175, 9.136, 18.949], [0.338, 4.021, 18.674], [5.595, 9.702, 11.881], [7.857, 7.62, 24.456], [6.575, 0.662, 20.865], [3.128, 8.779, 14.995], [1.235, 7.624, 22.996], [2.069, 3.988, 14.381], [2.607, 0.621, 24.466], [2.627, 9.156, 20.399], [1.412, 7.516, 20.867], [3.903, 5.871, 24.092], [6.749, 6.27, 18.665], [6.487, 4.122, 22.989], [4.243, 1.477, 19.517], [10.298, 7.624, 24.519], [5.054, 4.121, 24.517], [2.609, 7.624, 24.467], [1.704, 0.548, 20.793], [1.425, 4.065, 20.701], [9.146, 9.371, 24.087], [2.643, 5.875, 22.511], [0.116, 2.373, 22.698], [5.362, 9.373, 22.699], [4.069, 3.898, 20.407], [9.148, 2.372, 24.088], [4.99, 7.99, 14.845], [0.251, 0.532, 18.584], [5.049, 0.622, 24.519], [2.647, 2.369, 20.375], [7.856, 0.624, 24.452], [10.296, 0.622, 24.516], [0.036, 7.25, 19.262], [6.738, 9.24, 18.605], [7.859, 4.124, 24.465], [6.532, 7.673, 20.844], [6.479, 0.623, 22.987], [7.89, 2.38, 22.504], [7.73, 9.461, 20.361], [0.119, 5.874, 22.703], [10.301, 4.12, 24.518], [7.836, 3.47, 16.317], [1.233, 0.622, 22.994], [9.148, 5.87, 24.09], [5.078, 1.446, 15.228], [9.456, 5.304, 19.434], [6.482, 7.623, 22.986], [3.924, 7.549, 20.661], [2.979, 5.714, 20.301], [3.849, 9.302, 18.775], [8.947, 7.734, 20.315], [2.641, 2.369, 22.512], [7.731, 5.947, 20.317], [5.364, 2.373, 22.698], [5.842, 2.467, 20.235], [10.174, 7.557, 17.377], [5.564, 4.823, 16.87], [7.704, 0.834, 16.636], [1.162, 9.868, 13.709], [6.825, 0.866, 13.751], [3.266, 3.472, 16.497], [9.447, 4.021, 14.39], [5.186, 5.993, 14.612], [2.561, 6.037, 15.892], [6.463, 9.369, 14.99], [3.89, 5.328, 12.891], [1.95, 0.91, 15.059], [10.443, 10.379, 16.817], [1.472, 5.801, 18.832], [1.433, 2.269, 18.751], [4.97, 7.931, 16.881], [5.373, 0.22, 17.367], [2.412, 7.929, 17.018], [2.314, 8.151, 12.01], [8.667, 9.021, 16.426]]}, "structure_after_r2SCAN": {"cell_angstrom": [10.5, 10.5, 30.0], "elements": "O O O O O O O O Si O Si O O O Si O Si O O Si O Si O O Si Si Si O O O Si O O O Si O Si O O O Si O O O O O O O O Si Si Si Si O Si O O O O Si O O Si O Si O Si O O O Si Si Hf O O Hf Hf O O O O Hf O O O O O Hf O Hf O O O O Hf O O Hf O Hf O Hf O O O O O O Hf O O O O Hf Hf Hf O Hf O O Hf O O O Hf O Hf O O O Hf Hf O O Hf O Hf O O O Hf O Hf O Ba O Pr Pr O Ba O O O Pr O O O O O Pr Pr O Pr", "tags": "0010101011011011001010000001111001010101011010001010001011110011101010112121222212122121111211212112121222112222121121221121221221221121111212111111111111111111111", "positions_angstrom": [[5.346, 7.885, 5.8], [6.791, 5.822, 6.201], [9.57, 9.057, 13.88], [0.037, 2.566, 7.016], [4.214, 7.388, 12.528], [3.437, 4.273, 8.435], [5.245, 4.092, 11.301], [1.665, 0.792, 6.048], [3.814, 8.737, 11.686], [7.345, 2.974, 12.659], [1.586, 2.216, 6.81], [7.606, 4.682, 10.495], [10.031, 7.588, 11.672], [2.336, 8.826, 7.546], [7.864, 1.033, 9.8], [1.86, 3.658, 10.238], [7.77, 0.373, 6.648], [4.191, 5.452, 6.176], [6.83, 2.195, 10.199], [1.474, 7.513, 8.023], [3.239, 10.291, 11.93], [8.383, 5.905, 6.47], [7.542, 0.557, 8.244], [5.347, 9.317, 7.996], [9.937, 8.491, 6.26], [5.214, 8.133, 9.111], [2.143, 9.734, 6.185], [9.774, 1.162, 13.002], [7.627, 10.305, 10.858], [3.95, 8.366, 10.077], [10.284, 1.756, 11.607], [5.153, 6.782, 8.196], [8.458, 3.424, 8.335], [3.688, 2.195, 12.709], [2.932, 2.97, 9.25], [1.366, 1.289, 11.51], [5.375, 6.476, 6.598], [7.606, 8.135, 12.369], [8.534, 5.994, 8.095], [1.276, 5.691, 11.669], [9.028, 3.075, 6.837], [7.064, 1.981, 17.919], [10.079, 4.997, 9.727], [8.937, 9.77, 6.349], [10.338, 3.407, 11.762], [9.098, 7.178, 5.723], [3.725, 9.862, 5.744], [1.899, 6.135, 7.243], [9.426, 1.427, 10.245], [8.52, 4.809, 9.205], [6.807, 8.977, 11.274], [2.922, 4.879, 7.004], [5.168, 9.394, 6.368], [10.449, 7.977, 7.714], [9.052, 7.788, 13.003], [0.84, 8.941, 5.481], [6.569, 8.065, 9.969], [0.854, 4.014, 16.291], [8.883, 6.597, 14.077], [2.241, 4.424, 15.525], [6.382, 10.398, 5.935], [2.355, 1.893, 8.196], [1.055, 7.283, 11.194], [3.722, 1.912, 10.188], [8.357, 1.77, 16.907], [8.192, 1.866, 6.14], [3.039, 1.33, 11.537], [2.261, 3.598, 6.212], [1.428, 7.274, 9.622], [8.988, 4.465, 5.985], [0.61, 4.46, 10.804], [6.709, 3.472, 11.246], [4.255, 1.862, 23.543], [9.793, 1.95, 17.685], [2.966, 3.615, 23.913], [5.563, 7.135, 18.44], [1.589, 3.614, 22.443], [0.467, 8.864, 22.146], [8.247, 5.357, 21.952], [8.241, 8.859, 21.952], [9.458, 9.862, 18.745], [4.252, 8.862, 23.543], [4.651, 5.369, 18.266], [5.72, 5.363, 22.145], [5.406, 7.112, 23.964], [7.091, 3.729, 20.265], [2.993, 8.862, 21.96], [3.626, 2.132, 14.714], [1.438, 8.697, 18.475], [0.735, 3.548, 18.218], [5.432, 9.423, 11.967], [8.211, 7.111, 23.904], [6.936, 0.154, 20.305], [3.49, 8.854, 14.725], [1.588, 7.115, 22.445], [2.222, 3.747, 14.035], [2.96, 0.112, 23.914], [2.937, 8.665, 19.87], [1.734, 7.056, 20.355], [4.257, 5.362, 23.541], [7.25, 5.895, 18.013], [6.84, 3.614, 22.438], [4.606, 0.979, 18.933], [10.652, 7.115, 23.968], [5.408, 3.613, 23.965], [2.963, 7.115, 23.916], [2.029, 0.054, 20.278], [1.801, 3.538, 20.158], [9.5, 8.862, 23.536], [2.997, 5.366, 21.959], [0.47, 1.865, 22.147], [5.716, 8.864, 22.148], [4.434, 3.302, 20.01], [9.502, 1.863, 23.536], [5.19, 7.755, 14.402], [0.572, 0.038, 17.928], [5.403, 0.114, 23.967], [3.001, 1.821, 19.822], [8.21, 0.115, 23.9], [10.65, 0.113, 23.964], [0.402, 6.72, 18.774], [7.027, 8.711, 18.052], [8.213, 3.616, 23.913], [6.857, 7.166, 20.278], [6.833, 0.114, 22.435], [8.244, 1.871, 21.952], [8.051, 8.945, 19.78], [0.472, 5.365, 22.152], [10.654, 3.612, 23.966], [8.187, 2.752, 15.626], [1.587, 0.114, 22.443], [9.502, 5.361, 23.538], [5.439, 1.465, 15.145], [9.846, 4.805, 18.966], [6.836, 7.114, 22.434], [4.234, 7.053, 20.06], [3.419, 5.157, 19.79], [4.104, 8.834, 18.237], [9.289, 7.252, 19.771], [2.995, 1.86, 21.961], [8.069, 5.473, 19.738], [5.717, 1.864, 22.147], [6.182, 1.989, 19.713], [10.537, 7.054, 16.908], [6.017, 4.401, 16.27], [8.129, 0.303, 16.245], [1.204, 10.052, 13.774], [7.476, 0.921, 13.898], [3.501, 3.581, 16.164], [9.703, 4.217, 14.188], [5.38, 5.74, 14.193], [2.486, 5.96, 15.239], [6.604, 9.122, 14.877], [3.823, 5.053, 12.704], [2.328, 0.889, 15.17], [10.986, 9.733, 16.163], [1.931, 5.325, 18.342], [1.782, 1.747, 18.197], [5.096, 7.403, 16.4], [5.614, -0.322, 16.804], [2.546, 7.813, 16.494], [2.018, 8.317, 11.964], [8.846, 8.422, 16.101]]}, "notes_on_the_results": {"known_limit": "Where our DFT code holds a lanthanide's 4f shell in the core, it uses pslibrary's PAW files with an added f projector. That projector was set by agreement with VASP, so a repeat in VASP isn't wholly independent. "}, "run_times": ["melt and quench of 2 cells with the learned potential PET-MAD, 64 runs (163 atoms): 4,009 to 5,451 s each on 4 vCPUs (AMD EPYC).", "r²SCAN relaxation in our DFT code, 128 runs (163 atoms): 138 to 1,197 s each on 16 vCPUs (AMD EPYC, Intel Xeon).", "HSE06 single point in our DFT code, 4 runs (163 atoms): 580 to 788 s each on 16 vCPUs (AMD EPYC)."]}